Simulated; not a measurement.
{"formula": "AuAlTe2", "space_group": "Cc", "property": "refractive index and optical absorption", "method": {"name": "r²SCAN+rVV10 by independent particles, moved to HSE06's gap, without excitons, local fields, phonons or spin–orbit coupling", "program": "dft", "known_error": "In our tests on 54 crystals with direct gaps over 1.2 eV, it missed the refractive index measured below the gap by 3% on average, while Abbe numbers were about a quarter too high, and absorption near the edge was often only half the measured."}, "notes": ["Local fields would lower the index and the absorption most for light polarised perpendicular to its layers. In our tests on four layered semiconductors, that index less the one within the layers was 0.2 to 0.6 too high, so a large birefringence may be half the real one, and a small one many times too small or of the wrong sign. If p, d or f levels of Au and Te form a band edge, spin–orbit coupling mixes them, which can brighten a weak or forbidden transition, though not one that parity forbids, and can shrink the spread between polarisations.", "The onsets share the error of HSE06's gap. In our tests on 150 semiconductors to which it gave 1 to 4 eV, HSE06 missed the measured gap by 0.3 eV on average, and was up to about 1 eV too narrow in ionic ones.", "The remaining notes are on the crystal's structure and ground state.", "Without spin–orbit coupling, a narrow gap in r²SCAN+rVV10 of a compound of Sb, Te, Hg or Tl can be too wide as well as too narrow.", "With spin–orbit coupling a gap in r²SCAN+rVV10 is usually too narrow, so it needn't be nearer the real one than the gap without."], "caution": "Some of these results are doubtful; see the notes after them.", "values": {"refractive_index_at_long_wavelengths": 2.91, "electronic_permittivity": 8.47, "refractive_index_at_589_nm": 3.34, "refractive_index_at_589_nm_by_polarisation": {"at 28° from c": 3.18, "along b": 3.19, "at 11° from a": 3.63}, "birefringence_at_long_wavelengths": 0.243, "birefringence_at_589_nm": 0.458, "abbe_number": null, "onset_of_direct_absorption_at_1_per_μm_eV": 2.24, "onset_above_band_gap_eV": 0.74, "onset_of_direct_absorption_at_10_per_μm_eV": 2.78, "direct_absorption_at_589_nm_per_μm": 0.22, "efficiency_of_an_ideal_solar_cell_0.5_μm_thick_by_direct_absorption_percent": 11.7}, "structure": {"cell": {"a": 8.422, "b": 11.79, "c": 6.274, "beta": 129.71}, "sites": [["Au", "4a", 0, 0.2252, 0], ["Al", "4a", 0.0974, 0.243, 0.6879], ["Te", "4a", 0.332, 0.0997, 0.1369], ["Te", "4a", 0.3643, 0.3815, 0.7409]], "relaxed_in": "r²SCAN+rVV10", "starting_structure": "a calculated one from the Alexandria database"}, "ground_state": {"method": "r²SCAN+rVV10", "program": "dft", "energy_above_hull_meV_per_atom": 44, "magnetic_order": "none"}, "notes_on_the_results": {"notes": ["Every transition is moved up by 0.35 eV, which makes the least direct gap 1.50 eV, as in HSE06. That is also its band gap.", "The transition across r²SCAN+rVV10's least direct gap, at Γ, is forbidden or nearly so: its Kane energy 2|p|²/m is under 0.01 eV. The first transition at that point whose mean Kane energy is 1 eV or more lies 0.64 eV higher.", "Direct absorption that is under 1 per μm, but can still matter in a thick piece, begins at the least direct gap of 1.50 eV.", "Some polarisation reaches 1 per μm at 2.15 eV, and at 2.52 eV all of them do, a spread of 0.37 eV. The first polarisation lies along a and the last perpendicular to the ab plane, 88° apart.", "Up to 8 eV, the mean ε₂, smoothed by 0.1 eV, has a peak of 13 at 4.6 eV.", "Light of 589 nm lies above the direct gap, so the index there is the real part of a complex one, which we haven't tested and which can change fast with the wavelength. The mean index rises by 0.4886 from 656 to 486 nm, for an Abbe number of 4.8, which doesn't count, since the crystal absorbs at or near those wavelengths.", "Sunlight (AM1.5G) offers 29.0 mA/cm² above the band gap of 1.50 eV, of which a film 500 nm thick on a mirror, with no reflection at its front, absorbs 10.8. With only the radiative loss of a perfect absorber with that gap, a film's efficiency would be 11.7%.", "Spin–orbit coupling, which is left out, narrows the least direct gap by 0.12 eV, and may move the onsets by as much.", "The remaining notes are on the crystal's structure and ground state.", "Another structure of this formula, one from OQMD in space group Ibam, lies 37 meV per atom below the crystal."]}, "run_times": {"this_property": ["HSE06 single point with band energies (8 atoms, 60 k-points, bands at 1 k-point): 16 s on 16 vCPUs (AMD EPYC).", "r²SCAN+rVV10 single point with independent-particle optics (8 atoms, 75 k-points, 97 bands, k·p interpolation between the k-points): 66 s on 4 vCPUs (AMD EPYC).", "r²SCAN+rVV10 single point with independent-particle optics (8 atoms, 75 k-points, 1 k-point for the optics, 14 empty bands): 44 s on 4 vCPUs (AMD EPYC).", "Together these used 12 vCPU-minutes."]}}